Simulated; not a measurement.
{"series": "A free film of monoclinic (P2₁/c) ZrO2 with (011) faces, 8 layers of cations thick, at its crystal's own lattice, with both faces ended alike", "what_changes": "the ending", "about": "These values are gathered from the members' own records, and the series may have further members that aren't given here. A pair of members is compared in the methods that have both. The methods disagree on it if two put it in opposite orders, each by more than any stated margin, and it's otherwise too close to tell if one is within that margin. Signs are counted likewise. A percentage is null where the mean size is within the margin. Agreement between methods doesn't show that they're right.", "quantities": [{"quantity": "the film's gap, in eV", "methods_and_checks": [{"for": ["bare"], "about": "Single points, in VASP unless another code is named, on r²SCAN+rVV10 structures that the learned potential PET-MAD searched, at 0 K with static nuclei. One-shot HSE06 is HSE06's energy and levels on r²SCAN+rVV10's orbitals, without self-consistency. The crystals' ionisation energies in HSE06, one-shot or self-consistent, against 9 from photoemission on oxides and GaN: 7% off on average (our mark is 10%), and 3 are too large in size; the changes between them are 71% off (mark 50%), and 24 of 27 go the right way. This missed our marks. A search with twice the effort, from another seed, found a lower form, by over 0.02 J/m², in 0 of 40 bare films that keep their phase. The largest gain was 0.00 J/m², or 0% of their mean surface energy. The records give the forms so found, but a film with no such start may have missed as much. One-shot gaps are wider than self-consistent ones by 10% in TiO2, 32% in CeO2, and within 5% of them in our other compounds that had both."}, {"for": ["1 × (H2O taken up) on each face", "2 × (H2O taken up) on each face", "3 × (H2O taken up) on each face", "4 × (H2O taken up) on each face", "5 × (H2O taken up) on each face", "1 × (HF taken up) on each face", "3 × (HF taken up) on each face", "1 × (HCl taken up) on each face", "3 × (HCl taken up) on each face", "1 × (NH3 taken up) on each face", "3 × (NH3 taken up) on each face", "1 × (O replaced by NH) on each face", "3 × (O replaced by NH) on each face"], "about": "Single points, in VASP unless another code is named, on r²SCAN+rVV10 structures that the learned potential PET-MAD searched, at 0 K with static nuclei. One-shot HSE06 is HSE06's energy and levels on r²SCAN+rVV10's orbitals, without self-consistency. The crystals' ionisation energies in HSE06, one-shot or self-consistent, against 9 from photoemission on oxides and GaN: 7% off on average (our mark is 10%), and 3 are too large in size; the changes between them are 71% off (mark 50%), and 24 of 27 go the right way. This missed our marks. A search with twice the effort, from another seed, found a lower form, by over 0.02 J/m², in 3 of 34 films with an ending or moved ions that keep their phase. The largest gain was 0.09 J/m², or 8% of their mean surface energy. The records give the forms so found, but a film with no such start may have missed as much. With hydrogen on the faces, the levels depend on which of several nearly tied arrangements is lowest. In 33 of our first 94 watered films with several forms, those within 0.1 eV of each other differed by over 0.5 eV in the vacuum's step, and by up to 1.9 eV, or 30% of an ionisation energy. One-shot gaps are wider than self-consistent ones by 10% in TiO2, 32% in CeO2, and within 5% of them in our other compounds that had both."}, {"for": ["1 × (O replaced by 2 F) on each face", "2 × (O replaced by 2 F) on each face", "3 × (O replaced by 2 F) on each face", "1 × (O replaced by 2 Cl) on each face", "1 × (3 O replaced by 2 N) on each face", "1 × (O added as a peroxide) on each face", "3 × (O added as a peroxide) on each face"], "about": "Single points, in VASP unless another code is named, on r²SCAN+rVV10 structures that the learned potential PET-MAD searched, at 0 K with static nuclei. One-shot HSE06 is HSE06's energy and levels on r²SCAN+rVV10's orbitals, without self-consistency. The crystals' ionisation energies in HSE06, one-shot or self-consistent, against 9 from photoemission on oxides and GaN: 7% off on average (our mark is 10%), and 3 are too large in size; the changes between them are 71% off (mark 50%), and 24 of 27 go the right way. This missed our marks. A search with twice the effort, from another seed, found a lower form, by over 0.02 J/m², in 3 of 34 films with an ending or moved ions that keep their phase. The largest gain was 0.09 J/m², or 8% of their mean surface energy. The records give the forms so found, but a film with no such start may have missed as much. One-shot gaps are wider than self-consistent ones by 10% in TiO2, 32% in CeO2, and within 5% of them in our other compounds that had both."}], "members": [{"member": "bare", "r²SCAN+rVV10": 4.19, "one-shot HSE06": 5.38, "HSE06": 5.28}, {"member": "1 × (H2O taken up) on each face", "r²SCAN+rVV10": 4.28, "one-shot HSE06": 5.46}, {"member": "2 × (H2O taken up) on each face", "r²SCAN+rVV10": 4.29, "one-shot HSE06": 5.46}, {"member": "3 × (H2O taken up) on each face", "r²SCAN+rVV10": 4.39, "one-shot HSE06": 5.58}, {"member": "4 × (H2O taken up) on each face", "note": "Some of its molecules are on no cation, and its levels depend on how those are turned, so they aren't compared."}, {"member": "5 × (H2O taken up) on each face", "note": "Some of its molecules are on no cation, and its levels depend on how those are turned, so they aren't compared."}, {"member": "1 × (HF taken up) on each face", "r²SCAN+rVV10": 4.28, "one-shot HSE06": 5.47}, {"member": "3 × (HF taken up) on each face", "r²SCAN+rVV10": 4.44, "one-shot HSE06": 5.63}, {"member": "1 × (HCl taken up) on each face", "r²SCAN+rVV10": 4.28, "one-shot HSE06": 5.46}, {"member": "3 × (HCl taken up) on each face", "r²SCAN+rVV10": 3.5, "one-shot HSE06": 4.59}, {"member": "1 × (NH3 taken up) on each face", "r²SCAN+rVV10": 4.06, "one-shot HSE06": 5.2}, {"member": "3 × (NH3 taken up) on each face", "r²SCAN+rVV10": 3.52, "one-shot HSE06": 4.17}, {"member": "1 × (O replaced by 2 F) on each face", "r²SCAN+rVV10": 4.25, "one-shot HSE06": 5.44}, {"member": "2 × (O replaced by 2 F) on each face", "r²SCAN+rVV10": 4.31, "one-shot HSE06": 5.49}, {"member": "3 × (O replaced by 2 F) on each face", "note": "It lies on another cut of the crystal than the one that breaks the fewest bonds, on which it ended higher or left its phase. Its cut leaves part of a rumpled layer on each face, so each of its layers here joins parts of two. Like films may lie on either cut, and a difference between them can be mainly due to that. The bare film that its change counts from lies on another cut of the crystal, so that change includes rearranging the film from one cut to the other. Its cut leaves two unlike faces.", "r²SCAN+rVV10": 4.33, "one-shot HSE06": 5.51}, {"member": "1 × (O replaced by 2 Cl) on each face", "r²SCAN+rVV10": 4.12, "one-shot HSE06": 5.22}, {"member": "1 × (O replaced by NH) on each face", "r²SCAN+rVV10": 3.93, "one-shot HSE06": 5.02, "HSE06": 4.95}, {"member": "3 × (O replaced by NH) on each face", "r²SCAN+rVV10": 3.71, "one-shot HSE06": 4.72, "HSE06": 4.65}, {"member": "1 × (3 O replaced by 2 N) on each face", "r²SCAN+rVV10": 3.83, "one-shot HSE06": 4.74, "HSE06": 4.6}, {"member": "1 × (O added as a peroxide) on each face", "r²SCAN+rVV10": 3.88, "one-shot HSE06": 5.16, "HSE06": 5.07}, {"member": "3 × (O added as a peroxide) on each face", "r²SCAN+rVV10": 3.68, "one-shot HSE06": 4.96}], "agreement": {"margin": 0.05, "all methods": {"on_each_member's_sign": {"agree": 19, "disagree": 0}, "on_each_pair's_order": {"agree": 142, "disagree": 1, "too_close_to_tell": 28}}, "one-shot HSE06 against r²SCAN+rVV10": {"on_each_member's_sign": {"agree": 19, "disagree": 0}, "on_each_pair's_order": {"agree": 142, "disagree": 1, "too_close_to_tell": 28}, "mean_difference": 1.13, "mean_absolute_difference_as_percent_of_the_mean_size": 27.7, "mean_absolute_difference_in_changes_between_members_as_percent_of_their_mean_size": 39.6}, "HSE06 against r²SCAN+rVV10": {"on_each_member's_sign": {"agree": 5, "disagree": 0}, "on_each_pair's_order": {"agree": 7, "disagree": 0, "too_close_to_tell": 3}, "mean_difference": 1.0, "mean_absolute_difference_as_percent_of_the_mean_size": 25.6, "mean_absolute_difference_in_changes_between_members_as_percent_of_their_mean_size": 93.4}}}, {"quantity": "the crystal's ionisation energy through the film's faces, as their mean, in eV", "methods_and_checks": [{"for": ["bare"], "about": "Single points, in VASP unless another code is named, on r²SCAN+rVV10 structures that the learned potential PET-MAD searched, at 0 K with static nuclei. One-shot HSE06 is HSE06's energy and levels on r²SCAN+rVV10's orbitals, without self-consistency. The crystals' ionisation energies in HSE06, one-shot or self-consistent, against 9 from photoemission on oxides and GaN: 7% off on average (our mark is 10%), and 3 are too large in size; the changes between them are 71% off (mark 50%), and 24 of 27 go the right way. This missed our marks. A search with twice the effort, from another seed, found a lower form, by over 0.02 J/m², in 0 of 40 bare films that keep their phase. The largest gain was 0.00 J/m², or 0% of their mean surface energy. The records give the forms so found, but a film with no such start may have missed as much. One-shot gaps are wider than self-consistent ones by 10% in TiO2, 32% in CeO2, and within 5% of them in our other compounds that had both."}, {"for": ["1 × (H2O taken up) on each face", "2 × (H2O taken up) on each face", "3 × (H2O taken up) on each face", "4 × (H2O taken up) on each face", "5 × (H2O taken up) on each face", "1 × (HF taken up) on each face", "3 × (HF taken up) on each face", "1 × (HCl taken up) on each face", "3 × (HCl taken up) on each face", "1 × (NH3 taken up) on each face", "3 × (NH3 taken up) on each face", "1 × (O replaced by NH) on each face", "3 × (O replaced by NH) on each face"], "about": "Single points, in VASP unless another code is named, on r²SCAN+rVV10 structures that the learned potential PET-MAD searched, at 0 K with static nuclei. One-shot HSE06 is HSE06's energy and levels on r²SCAN+rVV10's orbitals, without self-consistency. The crystals' ionisation energies in HSE06, one-shot or self-consistent, against 9 from photoemission on oxides and GaN: 7% off on average (our mark is 10%), and 3 are too large in size; the changes between them are 71% off (mark 50%), and 24 of 27 go the right way. This missed our marks. A search with twice the effort, from another seed, found a lower form, by over 0.02 J/m², in 3 of 34 films with an ending or moved ions that keep their phase. The largest gain was 0.09 J/m², or 8% of their mean surface energy. The records give the forms so found, but a film with no such start may have missed as much. With hydrogen on the faces, the levels depend on which of several nearly tied arrangements is lowest. In 33 of our first 94 watered films with several forms, those within 0.1 eV of each other differed by over 0.5 eV in the vacuum's step, and by up to 1.9 eV, or 30% of an ionisation energy. One-shot gaps are wider than self-consistent ones by 10% in TiO2, 32% in CeO2, and within 5% of them in our other compounds that had both."}, {"for": ["1 × (O replaced by 2 F) on each face", "2 × (O replaced by 2 F) on each face", "3 × (O replaced by 2 F) on each face", "1 × (O replaced by 2 Cl) on each face", "1 × (3 O replaced by 2 N) on each face", "1 × (O added as a peroxide) on each face", "3 × (O added as a peroxide) on each face"], "about": "Single points, in VASP unless another code is named, on r²SCAN+rVV10 structures that the learned potential PET-MAD searched, at 0 K with static nuclei. One-shot HSE06 is HSE06's energy and levels on r²SCAN+rVV10's orbitals, without self-consistency. The crystals' ionisation energies in HSE06, one-shot or self-consistent, against 9 from photoemission on oxides and GaN: 7% off on average (our mark is 10%), and 3 are too large in size; the changes between them are 71% off (mark 50%), and 24 of 27 go the right way. This missed our marks. A search with twice the effort, from another seed, found a lower form, by over 0.02 J/m², in 3 of 34 films with an ending or moved ions that keep their phase. The largest gain was 0.09 J/m², or 8% of their mean surface energy. The records give the forms so found, but a film with no such start may have missed as much. One-shot gaps are wider than self-consistent ones by 10% in TiO2, 32% in CeO2, and within 5% of them in our other compounds that had both."}], "members": [{"member": "bare", "r²SCAN+rVV10": 6.29, "one-shot HSE06": 7.02, "HSE06": 6.94}, {"member": "1 × (H2O taken up) on each face", "r²SCAN+rVV10": 6.16, "one-shot HSE06": 6.89}, {"member": "2 × (H2O taken up) on each face", "r²SCAN+rVV10": 6.73, "one-shot HSE06": 7.46}, {"member": "3 × (H2O taken up) on each face", "r²SCAN+rVV10": 5.98, "one-shot HSE06": 6.71}, {"member": "4 × (H2O taken up) on each face", "note": "Some of its molecules are on no cation, and its levels depend on how those are turned, so they aren't compared."}, {"member": "5 × (H2O taken up) on each face", "note": "Some of its molecules are on no cation, and its levels depend on how those are turned, so they aren't compared."}, {"member": "1 × (HF taken up) on each face", "r²SCAN+rVV10": 7.58, "one-shot HSE06": 8.31}, {"member": "3 × (HF taken up) on each face", "r²SCAN+rVV10": 7.84, "one-shot HSE06": 8.57}, {"member": "1 × (HCl taken up) on each face", "r²SCAN+rVV10": 8.0, "one-shot HSE06": 8.73}, {"member": "3 × (HCl taken up) on each face", "r²SCAN+rVV10": 8.02, "one-shot HSE06": 8.74}, {"member": "1 × (NH3 taken up) on each face", "r²SCAN+rVV10": 6.11, "one-shot HSE06": 6.84}, {"member": "3 × (NH3 taken up) on each face", "r²SCAN+rVV10": 4.43, "one-shot HSE06": 5.16}, {"member": "1 × (O replaced by 2 F) on each face", "r²SCAN+rVV10": 8.22, "one-shot HSE06": 8.94}, {"member": "2 × (O replaced by 2 F) on each face", "r²SCAN+rVV10": 9.57, "one-shot HSE06": 10.3}, {"member": "3 × (O replaced by 2 F) on each face", "note": "It lies on another cut of the crystal than the one that breaks the fewest bonds, on which it ended higher or left its phase. Its cut leaves part of a rumpled layer on each face, so each of its layers here joins parts of two. Like films may lie on either cut, and a difference between them can be mainly due to that. The bare film that its change counts from lies on another cut of the crystal, so that change includes rearranging the film from one cut to the other. Its cut leaves two unlike faces.", "r²SCAN+rVV10": 9.0, "one-shot HSE06": 9.73}, {"member": "1 × (O replaced by 2 Cl) on each face", "r²SCAN+rVV10": 8.74, "one-shot HSE06": 9.47}, {"member": "1 × (O replaced by NH) on each face", "r²SCAN+rVV10": 6.33, "one-shot HSE06": 7.06, "HSE06": 6.98}, {"member": "3 × (O replaced by NH) on each face", "r²SCAN+rVV10": 5.66, "one-shot HSE06": 6.39, "HSE06": 6.25}, {"member": "1 × (3 O replaced by 2 N) on each face", "r²SCAN+rVV10": 5.32, "one-shot HSE06": 6.05, "HSE06": 5.88}, {"member": "1 × (O added as a peroxide) on each face", "r²SCAN+rVV10": 7.25, "one-shot HSE06": 7.98, "HSE06": 7.97}, {"member": "3 × (O added as a peroxide) on each face", "r²SCAN+rVV10": 7.66, "one-shot HSE06": 8.39}], "agreement": {"margin": 0.05, "all methods": {"on_each_member's_sign": {"agree": 19, "disagree": 0}, "on_each_pair's_order": {"agree": 168, "disagree": 0, "too_close_to_tell": 3}}, "one-shot HSE06 against r²SCAN+rVV10": {"on_each_member's_sign": {"agree": 19, "disagree": 0}, "on_each_pair's_order": {"agree": 168, "disagree": 0, "too_close_to_tell": 3}, "mean_difference": 0.729, "mean_absolute_difference_as_percent_of_the_mean_size": 10.3, "mean_absolute_difference_in_changes_between_members_as_percent_of_their_mean_size": 0.1}, "HSE06 against r²SCAN+rVV10": {"on_each_member's_sign": {"agree": 5, "disagree": 0}, "on_each_pair's_order": {"agree": 9, "disagree": 0, "too_close_to_tell": 1}, "mean_difference": 0.634, "mean_absolute_difference_as_percent_of_the_mean_size": 10.3, "mean_absolute_difference_in_changes_between_members_as_percent_of_their_mean_size": 8.4}}}, {"quantity": "the mean surface stress, in N/m", "methods_and_checks": [{"for": ["bare"], "about": "Single points, in VASP unless another code is named, on r²SCAN+rVV10 structures that the learned potential PET-MAD searched, at 0 K with static nuclei. One-shot HSE06 is HSE06's energy and levels on r²SCAN+rVV10's orbitals, without self-consistency. It hasn't been checked against measurements. A search with twice the effort, from another seed, found a lower form, by over 0.02 J/m², in 0 of 40 bare films that keep their phase. The largest gain was 0.00 J/m², or 0% of their mean surface energy. The records give the forms so found, but a film with no such start may have missed as much."}, {"for": ["1 × (H2O taken up) on each face", "2 × (H2O taken up) on each face", "3 × (H2O taken up) on each face", "4 × (H2O taken up) on each face", "5 × (H2O taken up) on each face", "1 × (HF taken up) on each face", "3 × (HF taken up) on each face", "1 × (HCl taken up) on each face", "3 × (HCl taken up) on each face", "1 × (NH3 taken up) on each face", "3 × (NH3 taken up) on each face", "1 × (O replaced by 2 F) on each face", "2 × (O replaced by 2 F) on each face", "3 × (O replaced by 2 F) on each face", "1 × (O replaced by 2 Cl) on each face", "1 × (O replaced by NH) on each face", "3 × (O replaced by NH) on each face", "1 × (3 O replaced by 2 N) on each face", "1 × (O added as a peroxide) on each face", "3 × (O added as a peroxide) on each face"], "about": "Single points, in VASP unless another code is named, on r²SCAN+rVV10 structures that the learned potential PET-MAD searched, at 0 K with static nuclei. One-shot HSE06 is HSE06's energy and levels on r²SCAN+rVV10's orbitals, without self-consistency. It hasn't been checked against measurements. A search with twice the effort, from another seed, found a lower form, by over 0.02 J/m², in 3 of 34 films with an ending or moved ions that keep their phase. The largest gain was 0.09 J/m², or 8% of their mean surface energy. The records give the forms so found, but a film with no such start may have missed as much."}], "members": [{"member": "bare", "r²SCAN+rVV10": 0.34}, {"member": "1 × (H2O taken up) on each face", "r²SCAN+rVV10": -0.09}, {"member": "2 × (H2O taken up) on each face", "r²SCAN+rVV10": -0.66}, {"member": "3 × (H2O taken up) on each face", "r²SCAN+rVV10": 0.1}, {"member": "4 × (H2O taken up) on each face", "note": "Some of its molecules are on no cation, and its levels depend on how those are turned, so they aren't compared.", "r²SCAN+rVV10": 0.14}, {"member": "5 × (H2O taken up) on each face", "note": "Some of its molecules are on no cation, and its levels depend on how those are turned, so they aren't compared.", "r²SCAN+rVV10": -0.77}, {"member": "1 × (HF taken up) on each face", "r²SCAN+rVV10": -0.1}, {"member": "3 × (HF taken up) on each face", "r²SCAN+rVV10": -0.02}, {"member": "1 × (HCl taken up) on each face", "r²SCAN+rVV10": -0.02}, {"member": "3 × (HCl taken up) on each face", "r²SCAN+rVV10": -1.49}, {"member": "1 × (NH3 taken up) on each face", "r²SCAN+rVV10": -0.43}, {"member": "3 × (NH3 taken up) on each face", "r²SCAN+rVV10": -0.22}, {"member": "1 × (O replaced by 2 F) on each face", "r²SCAN+rVV10": 0.12}, {"member": "2 × (O replaced by 2 F) on each face", "r²SCAN+rVV10": -0.43}, {"member": "3 × (O replaced by 2 F) on each face", "note": "It lies on another cut of the crystal than the one that breaks the fewest bonds, on which it ended higher or left its phase. Its cut leaves part of a rumpled layer on each face, so each of its layers here joins parts of two. Like films may lie on either cut, and a difference between them can be mainly due to that. The bare film that its change counts from lies on another cut of the crystal, so that change includes rearranging the film from one cut to the other. Its cut leaves two unlike faces.", "r²SCAN+rVV10": 0.89}, {"member": "1 × (O replaced by 2 Cl) on each face", "r²SCAN+rVV10": -0.18}, {"member": "1 × (O replaced by NH) on each face", "r²SCAN+rVV10": 0.84}, {"member": "3 × (O replaced by NH) on each face", "r²SCAN+rVV10": -0.31}, {"member": "1 × (3 O replaced by 2 N) on each face", "r²SCAN+rVV10": 0.36}, {"member": "1 × (O added as a peroxide) on each face", "r²SCAN+rVV10": 1.81}, {"member": "3 × (O added as a peroxide) on each face", "r²SCAN+rVV10": -0.07}]}, {"quantity": "the mean surface energy of its two faces, against free H2O at 0 K, in J/m²", "methods_and_checks": ["Single points, in VASP unless another code is named, on r²SCAN+rVV10 structures that the learned potential PET-MAD searched, at 0 K with static nuclei. One-shot HSE06 is HSE06's energy and levels on r²SCAN+rVV10's orbitals, without self-consistency. r²SCAN+rVV10's adsorption energies of water, with no vibrations, against 10 heats measured on oxides' powders: 39% off on average (our mark is 25%), and 10 are too large in size; the changes between them are 59% off (mark 50%), and 26 of 33 go the right way. This missed our marks. r²SCAN+rVV10's adsorption energies of water and ammonia, with no vibrations, against 6 from thermal desorption off single faces of TiO2 and MgO: 24% off on average (our mark is 25%), and 5 are too large in size; the changes between them are 40% off (mark 50%), and 6 of 6 go the right way. This met our marks. r²SCAN+rVV10's surface energies with water, against 7 measured on powders: 62% off on average (our mark is 25%), and 0 are too large in size; the changes between them are 92% off (mark 50%), and 13 of 17 go the right way. This missed our marks. A search with twice the effort, from another seed, found a lower form, by over 0.02 J/m², in 3 of 34 films with an ending or moved ions that keep their phase. The largest gain was 0.09 J/m², or 8% of their mean surface energy. The records give the forms so found, but a film with no such start may have missed as much."], "members": [{"member": "1 × (H2O taken up) on each face", "r²SCAN+rVV10": 0.866, "r²SCAN": 0.693, "PBEsol": 0.653, "LDA": 0.726, "one-shot HSE06": 0.613}, {"member": "2 × (H2O taken up) on each face", "r²SCAN+rVV10": 0.264, "r²SCAN": 0.149, "PBEsol": 0.155, "LDA": 0.081, "one-shot HSE06": 0.145}, {"member": "3 × (H2O taken up) on each face", "r²SCAN+rVV10": -0.191, "r²SCAN": -0.235, "PBEsol": -0.255, "LDA": -0.529, "one-shot HSE06": -0.137}, {"member": "4 × (H2O taken up) on each face", "note": "Some of its molecules are on no cation, and its levels depend on how those are turned, so they aren't compared.", "r²SCAN+rVV10": -0.525, "r²SCAN": -0.524, "PBEsol": -0.581, "LDA": -0.985, "one-shot HSE06": -0.379}, {"member": "5 × (H2O taken up) on each face", "note": "Some of its molecules are on no cation, and its levels depend on how those are turned, so they aren't compared.", "r²SCAN+rVV10": -0.847, "r²SCAN": -0.79, "PBEsol": -0.892, "LDA": -1.471, "one-shot HSE06": -0.579}], "agreement": {"margin": 0.02, "all methods": {"on_each_member's_sign": {"agree": 5, "disagree": 0}, "on_each_pair's_order": {"agree": 10, "disagree": 0}}, "r²SCAN against r²SCAN+rVV10": {"on_each_member's_sign": {"agree": 5, "disagree": 0}, "on_each_pair's_order": {"agree": 10, "disagree": 0}, "mean_difference": -0.0548, "mean_absolute_difference_as_percent_of_the_mean_size": 14.5, "mean_absolute_difference_in_changes_between_members_as_percent_of_their_mean_size": 13.7}, "PBEsol against r²SCAN+rVV10": {"on_each_member's_sign": {"agree": 5, "disagree": 0}, "on_each_pair's_order": {"agree": 10, "disagree": 0}, "mean_difference": -0.0974, "mean_absolute_difference_as_percent_of_the_mean_size": 18.1, "mean_absolute_difference_in_changes_between_members_as_percent_of_their_mean_size": 9.2}, "LDA against r²SCAN+rVV10": {"on_each_member's_sign": {"agree": 5, "disagree": 0}, "on_each_pair's_order": {"agree": 10, "disagree": 0}, "mean_difference": -0.349, "mean_absolute_difference_as_percent_of_the_mean_size": 64.8, "mean_absolute_difference_in_changes_between_members_as_percent_of_their_mean_size": 29.5}, "one-shot HSE06 against r²SCAN+rVV10": {"on_each_member's_sign": {"agree": 5, "disagree": 0}, "on_each_pair's_order": {"agree": 10, "disagree": 0}, "mean_difference": 0.0192, "mean_absolute_difference_as_percent_of_the_mean_size": 31.2, "mean_absolute_difference_in_changes_between_members_as_percent_of_their_mean_size": 31.0}}}, {"quantity": "the film's energy over the compound's usual crystal, against free H2O at 0 K, in meV per cation", "methods_and_checks": ["Single points, in VASP unless another code is named, on r²SCAN+rVV10 structures that the learned potential PET-MAD searched, at 0 K with static nuclei. One-shot HSE06 is HSE06's energy and levels on r²SCAN+rVV10's orbitals, without self-consistency. r²SCAN+rVV10's adsorption energies of water, with no vibrations, against 10 heats measured on oxides' powders: 39% off on average (our mark is 25%), and 10 are too large in size; the changes between them are 59% off (mark 50%), and 26 of 33 go the right way. This missed our marks. r²SCAN+rVV10's adsorption energies of water and ammonia, with no vibrations, against 6 from thermal desorption off single faces of TiO2 and MgO: 24% off on average (our mark is 25%), and 5 are too large in size; the changes between them are 40% off (mark 50%), and 6 of 6 go the right way. This met our marks. r²SCAN+rVV10's surface energies with water, against 7 measured on powders: 62% off on average (our mark is 25%), and 0 are too large in size; the changes between them are 92% off (mark 50%), and 13 of 17 go the right way. This missed our marks. A search with twice the effort, from another seed, found a lower form, by over 0.02 J/m², in 3 of 34 films with an ending or moved ions that keep their phase. The largest gain was 0.09 J/m², or 8% of their mean surface energy. The records give the forms so found, but a film with no such start may have missed as much."], "members": [{"member": "1 × (H2O taken up) on each face", "r²SCAN+rVV10": 256.3, "r²SCAN": 205.1, "PBEsol": 193.3, "LDA": 215.0, "one-shot HSE06": 181.5}, {"member": "2 × (H2O taken up) on each face", "r²SCAN+rVV10": 78.0, "r²SCAN": 44.1, "PBEsol": 45.9, "LDA": 24.0, "one-shot HSE06": 43.0}, {"member": "3 × (H2O taken up) on each face", "r²SCAN+rVV10": -56.7, "r²SCAN": -69.5, "PBEsol": -75.4, "LDA": -156.6, "one-shot HSE06": -40.6}, {"member": "4 × (H2O taken up) on each face", "note": "Some of its molecules are on no cation, and its levels depend on how those are turned, so they aren't compared.", "r²SCAN+rVV10": -155.5, "r²SCAN": -155.1, "PBEsol": -172.0, "LDA": -291.6, "one-shot HSE06": -112.3}, {"member": "5 × (H2O taken up) on each face", "note": "Some of its molecules are on no cation, and its levels depend on how those are turned, so they aren't compared.", "r²SCAN+rVV10": -250.6, "r²SCAN": -233.8, "PBEsol": -264.0, "LDA": -435.4, "one-shot HSE06": -171.5}], "agreement": {"margin": 3.0, "all methods": {"on_each_member's_sign": {"agree": 5, "disagree": 0}, "on_each_pair's_order": {"agree": 10, "disagree": 0}}, "r²SCAN against r²SCAN+rVV10": {"on_each_member's_sign": {"agree": 5, "disagree": 0}, "on_each_pair's_order": {"agree": 10, "disagree": 0}, "mean_difference": -16.1, "mean_absolute_difference_as_percent_of_the_mean_size": 14.4, "mean_absolute_difference_in_changes_between_members_as_percent_of_their_mean_size": 13.7}, "PBEsol against r²SCAN+rVV10": {"on_each_member's_sign": {"agree": 5, "disagree": 0}, "on_each_pair's_order": {"agree": 10, "disagree": 0}, "mean_difference": -28.7, "mean_absolute_difference_as_percent_of_the_mean_size": 18.0, "mean_absolute_difference_in_changes_between_members_as_percent_of_their_mean_size": 9.2}, "LDA against r²SCAN+rVV10": {"on_each_member's_sign": {"agree": 5, "disagree": 0}, "on_each_pair's_order": {"agree": 10, "disagree": 0}, "mean_difference": -103.0, "mean_absolute_difference_as_percent_of_the_mean_size": 64.7, "mean_absolute_difference_in_changes_between_members_as_percent_of_their_mean_size": 29.6}, "one-shot HSE06 against r²SCAN+rVV10": {"on_each_member's_sign": {"agree": 5, "disagree": 0}, "on_each_pair's_order": {"agree": 10, "disagree": 0}, "mean_difference": 5.72, "mean_absolute_difference_as_percent_of_the_mean_size": 31.1, "mean_absolute_difference_in_changes_between_members_as_percent_of_their_mean_size": 30.9}}}, {"quantity": "the energy of the change from the bare film, against free H2O at 0 K, in eV for each (H2O taken up)", "methods_and_checks": ["Single points, in VASP unless another code is named, on r²SCAN+rVV10 structures that the learned potential PET-MAD searched, at 0 K with static nuclei. One-shot HSE06 is HSE06's energy and levels on r²SCAN+rVV10's orbitals, without self-consistency. r²SCAN+rVV10's adsorption energies of water, with no vibrations, against 10 heats measured on oxides' powders: 39% off on average (our mark is 25%), and 10 are too large in size; the changes between them are 59% off (mark 50%), and 26 of 33 go the right way. This missed our marks. r²SCAN+rVV10's adsorption energies of water and ammonia, with no vibrations, against 6 from thermal desorption off single faces of TiO2 and MgO: 24% off on average (our mark is 25%), and 5 are too large in size; the changes between them are 40% off (mark 50%), and 6 of 6 go the right way. This met our marks. r²SCAN+rVV10's surface energies with water, against 7 measured on powders: 62% off on average (our mark is 25%), and 0 are too large in size; the changes between them are 92% off (mark 50%), and 13 of 17 go the right way. This missed our marks. A search with twice the effort, from another seed, found a lower form, by over 0.02 J/m², in 3 of 34 films with an ending or moved ions that keep their phase. The largest gain was 0.09 J/m², or 8% of their mean surface energy. The records give the forms so found, but a film with no such start may have missed as much."], "members": [{"member": "1 × (H2O taken up) on each face", "r²SCAN+rVV10": -2.215, "r²SCAN": -2.121, "PBEsol": -1.982, "LDA": -2.279, "one-shot HSE06": -2.066}, {"member": "2 × (H2O taken up) on each face", "r²SCAN+rVV10": -1.821, "r²SCAN": -1.705, "PBEsol": -1.58, "LDA": -1.904, "one-shot HSE06": -1.587}, {"member": "3 × (H2O taken up) on each face", "r²SCAN+rVV10": -1.573, "r²SCAN": -1.439, "PBEsol": -1.377, "LDA": -1.751, "one-shot HSE06": -1.281}, {"member": "4 × (H2O taken up) on each face", "note": "Some of its molecules are on no cation, and its levels depend on how those are turned, so they aren't compared.", "r²SCAN+rVV10": -1.377, "r²SCAN": -1.251, "PBEsol": -1.226, "LDA": -1.583, "one-shot HSE06": -1.104}, {"member": "5 × (H2O taken up) on each face", "note": "Some of its molecules are on no cation, and its levels depend on how those are turned, so they aren't compared.", "r²SCAN+rVV10": -1.254, "r²SCAN": -1.127, "PBEsol": -1.128, "LDA": -1.496, "one-shot HSE06": -0.978}], "agreement": {"margin": 0.03, "all methods": {"on_each_member's_sign": {"agree": 5, "disagree": 0}, "on_each_pair's_order": {"agree": 10, "disagree": 0}}, "r²SCAN against r²SCAN+rVV10": {"on_each_member's_sign": {"agree": 5, "disagree": 0}, "on_each_pair's_order": {"agree": 10, "disagree": 0}, "mean_difference": 0.119, "mean_absolute_difference_as_percent_of_the_mean_size": 7.2, "mean_absolute_difference_in_changes_between_members_as_percent_of_their_mean_size": 3.8}, "PBEsol against r²SCAN+rVV10": {"on_each_member's_sign": {"agree": 5, "disagree": 0}, "on_each_pair's_order": {"agree": 10, "disagree": 0}, "mean_difference": 0.189, "mean_absolute_difference_as_percent_of_the_mean_size": 11.5, "mean_absolute_difference_in_changes_between_members_as_percent_of_their_mean_size": 13.2}, "LDA against r²SCAN+rVV10": {"on_each_member's_sign": {"agree": 5, "disagree": 0}, "on_each_pair's_order": {"agree": 10, "disagree": 0}, "mean_difference": -0.155, "mean_absolute_difference_as_percent_of_the_mean_size": 9.4, "mean_absolute_difference_in_changes_between_members_as_percent_of_their_mean_size": 20.2}, "one-shot HSE06 against r²SCAN+rVV10": {"on_each_member's_sign": {"agree": 5, "disagree": 0}, "on_each_pair's_order": {"agree": 10, "disagree": 0}, "mean_difference": 0.245, "mean_absolute_difference_as_percent_of_the_mean_size": 14.9, "mean_absolute_difference_in_changes_between_members_as_percent_of_their_mean_size": 13.9}}}, {"quantity": "the mean surface energy of its two faces, against free HF at 0 K, in J/m²", "methods_and_checks": ["Single points, in VASP unless another code is named, on r²SCAN+rVV10 structures that the learned potential PET-MAD searched, at 0 K with static nuclei. One-shot HSE06 is HSE06's energy and levels on r²SCAN+rVV10's orbitals, without self-consistency. It hasn't been checked against measurements. A search with twice the effort, from another seed, found a lower form, by over 0.02 J/m², in 3 of 34 films with an ending or moved ions that keep their phase. The largest gain was 0.09 J/m², or 8% of their mean surface energy. The records give the forms so found, but a film with no such start may have missed as much."], "members": [{"member": "1 × (HF taken up) on each face", "r²SCAN+rVV10": 0.603, "r²SCAN": 0.419, "PBEsol": 0.397, "LDA": 0.486, "one-shot HSE06": 0.343}, {"member": "3 × (HF taken up) on each face", "r²SCAN+rVV10": -0.868, "r²SCAN": -0.963, "PBEsol": -0.866, "LDA": -1.046, "one-shot HSE06": -0.87}], "agreement": {"margin": 0.02, "all methods": {"on_each_member's_sign": {"agree": 2, "disagree": 0}, "on_each_pair's_order": {"agree": 1, "disagree": 0}}, "r²SCAN against r²SCAN+rVV10": {"on_each_member's_sign": {"agree": 2, "disagree": 0}, "on_each_pair's_order": {"agree": 1, "disagree": 0}, "mean_difference": -0.139, "mean_absolute_difference_as_percent_of_the_mean_size": 19.0, "mean_absolute_difference_in_changes_between_members_as_percent_of_their_mean_size": 6.1}, "PBEsol against r²SCAN+rVV10": {"on_each_member's_sign": {"agree": 2, "disagree": 0}, "on_each_pair's_order": {"agree": 1, "disagree": 0}, "mean_difference": -0.102, "mean_absolute_difference_as_percent_of_the_mean_size": 14.1, "mean_absolute_difference_in_changes_between_members_as_percent_of_their_mean_size": 14.1}, "LDA against r²SCAN+rVV10": {"on_each_member's_sign": {"agree": 2, "disagree": 0}, "on_each_pair's_order": {"agree": 1, "disagree": 0}, "mean_difference": -0.148, "mean_absolute_difference_as_percent_of_the_mean_size": 20.1, "mean_absolute_difference_in_changes_between_members_as_percent_of_their_mean_size": 4.1}, "one-shot HSE06 against r²SCAN+rVV10": {"on_each_member's_sign": {"agree": 2, "disagree": 0}, "on_each_pair's_order": {"agree": 1, "disagree": 0}, "mean_difference": -0.131, "mean_absolute_difference_as_percent_of_the_mean_size": 17.8, "mean_absolute_difference_in_changes_between_members_as_percent_of_their_mean_size": 17.5}}}, {"quantity": "the film's energy over the compound's usual crystal, against free HF at 0 K, in meV per cation", "methods_and_checks": ["Single points, in VASP unless another code is named, on r²SCAN+rVV10 structures that the learned potential PET-MAD searched, at 0 K with static nuclei. One-shot HSE06 is HSE06's energy and levels on r²SCAN+rVV10's orbitals, without self-consistency. It hasn't been checked against measurements. A search with twice the effort, from another seed, found a lower form, by over 0.02 J/m², in 3 of 34 films with an ending or moved ions that keep their phase. The largest gain was 0.09 J/m², or 8% of their mean surface energy. The records give the forms so found, but a film with no such start may have missed as much."], "members": [{"member": "1 × (HF taken up) on each face", "r²SCAN+rVV10": 178.4, "r²SCAN": 123.9, "PBEsol": 117.5, "LDA": 143.9, "one-shot HSE06": 101.6}, {"member": "3 × (HF taken up) on each face", "r²SCAN+rVV10": -256.9, "r²SCAN": -285.0, "PBEsol": -256.2, "LDA": -309.4, "one-shot HSE06": -257.4}], "agreement": {"margin": 3.0, "all methods": {"on_each_member's_sign": {"agree": 2, "disagree": 0}, "on_each_pair's_order": {"agree": 1, "disagree": 0}}, "r²SCAN against r²SCAN+rVV10": {"on_each_member's_sign": {"agree": 2, "disagree": 0}, "on_each_pair's_order": {"agree": 1, "disagree": 0}, "mean_difference": -41.3, "mean_absolute_difference_as_percent_of_the_mean_size": 19.0, "mean_absolute_difference_in_changes_between_members_as_percent_of_their_mean_size": 6.1}, "PBEsol against r²SCAN+rVV10": {"on_each_member's_sign": {"agree": 2, "disagree": 0}, "on_each_pair's_order": {"agree": 1, "disagree": 0}, "mean_difference": -30.1, "mean_absolute_difference_as_percent_of_the_mean_size": 14.2, "mean_absolute_difference_in_changes_between_members_as_percent_of_their_mean_size": 14.2}, "LDA against r²SCAN+rVV10": {"on_each_member's_sign": {"agree": 2, "disagree": 0}, "on_each_pair's_order": {"agree": 1, "disagree": 0}, "mean_difference": -43.5, "mean_absolute_difference_as_percent_of_the_mean_size": 20.0, "mean_absolute_difference_in_changes_between_members_as_percent_of_their_mean_size": 4.1}, "one-shot HSE06 against r²SCAN+rVV10": {"on_each_member's_sign": {"agree": 2, "disagree": 0}, "on_each_pair's_order": {"agree": 1, "disagree": 0}, "mean_difference": -38.7, "mean_absolute_difference_as_percent_of_the_mean_size": 17.8, "mean_absolute_difference_in_changes_between_members_as_percent_of_their_mean_size": 17.5}}}, {"quantity": "the energy of the change from the bare film, against free HF at 0 K, in eV for each (HF taken up)", "methods_and_checks": ["Single points, in VASP unless another code is named, on r²SCAN+rVV10 structures that the learned potential PET-MAD searched, at 0 K with static nuclei. One-shot HSE06 is HSE06's energy and levels on r²SCAN+rVV10's orbitals, without self-consistency. It hasn't been checked against measurements. A search with twice the effort, from another seed, found a lower form, by over 0.02 J/m², in 3 of 34 films with an ending or moved ions that keep their phase. The largest gain was 0.09 J/m², or 8% of their mean surface energy. The records give the forms so found, but a film with no such start may have missed as much."], "members": [{"member": "1 × (HF taken up) on each face", "r²SCAN+rVV10": -2.838, "r²SCAN": -2.771, "PBEsol": -2.589, "LDA": -2.848, "one-shot HSE06": -2.706}, {"member": "3 × (HF taken up) on each face", "r²SCAN+rVV10": -2.107, "r²SCAN": -2.014, "PBEsol": -1.859, "LDA": -2.158, "one-shot HSE06": -1.859}], "agreement": {"margin": 0.03, "all methods": {"on_each_member's_sign": {"agree": 2, "disagree": 0}, "on_each_pair's_order": {"agree": 1, "disagree": 0}}, "r²SCAN against r²SCAN+rVV10": {"on_each_member's_sign": {"agree": 2, "disagree": 0}, "on_each_pair's_order": {"agree": 1, "disagree": 0}, "mean_difference": 0.08, "mean_absolute_difference_as_percent_of_the_mean_size": 3.2, "mean_absolute_difference_in_changes_between_members_as_percent_of_their_mean_size": 3.6}, "PBEsol against r²SCAN+rVV10": {"on_each_member's_sign": {"agree": 2, "disagree": 0}, "on_each_pair's_order": {"agree": 1, "disagree": 0}, "mean_difference": 0.249, "mean_absolute_difference_as_percent_of_the_mean_size": 10.1, "mean_absolute_difference_in_changes_between_members_as_percent_of_their_mean_size": 0.1}, "LDA against r²SCAN+rVV10": {"on_each_member's_sign": {"agree": 2, "disagree": 0}, "on_each_pair's_order": {"agree": 1, "disagree": 0}, "mean_difference": -0.0305, "mean_absolute_difference_as_percent_of_the_mean_size": 1.2, "mean_absolute_difference_in_changes_between_members_as_percent_of_their_mean_size": 5.6}, "one-shot HSE06 against r²SCAN+rVV10": {"on_each_member's_sign": {"agree": 2, "disagree": 0}, "on_each_pair's_order": {"agree": 1, "disagree": 0}, "mean_difference": 0.19, "mean_absolute_difference_as_percent_of_the_mean_size": 7.7, "mean_absolute_difference_in_changes_between_members_as_percent_of_their_mean_size": 15.9}}}, {"quantity": "the mean surface energy of its two faces, against free HCl at 0 K, in J/m²", "methods_and_checks": ["Single points, in VASP unless another code is named, on r²SCAN+rVV10 structures that the learned potential PET-MAD searched, at 0 K with static nuclei. One-shot HSE06 is HSE06's energy and levels on r²SCAN+rVV10's orbitals, without self-consistency. It hasn't been checked against measurements. A search with twice the effort, from another seed, found a lower form, by over 0.02 J/m², in 3 of 34 films with an ending or moved ions that keep their phase. The largest gain was 0.09 J/m², or 8% of their mean surface energy. The records give the forms so found, but a film with no such start may have missed as much."], "members": [{"member": "1 × (HCl taken up) on each face", "r²SCAN+rVV10": 0.635, "r²SCAN": 0.478, "PBEsol": 0.459, "LDA": 0.54, "one-shot HSE06": 0.397}, {"member": "3 × (HCl taken up) on each face", "r²SCAN+rVV10": -0.326, "r²SCAN": -0.297, "PBEsol": -0.341, "LDA": -0.597, "one-shot HSE06": -0.22}], "agreement": {"margin": 0.02, "all methods": {"on_each_member's_sign": {"agree": 2, "disagree": 0}, "on_each_pair's_order": {"agree": 1, "disagree": 0}}, "r²SCAN against r²SCAN+rVV10": {"on_each_member's_sign": {"agree": 2, "disagree": 0}, "on_each_pair's_order": {"agree": 1, "disagree": 0}, "mean_difference": -0.064, "mean_absolute_difference_as_percent_of_the_mean_size": 19.4, "mean_absolute_difference_in_changes_between_members_as_percent_of_their_mean_size": 19.4}, "PBEsol against r²SCAN+rVV10": {"on_each_member's_sign": {"agree": 2, "disagree": 0}, "on_each_pair's_order": {"agree": 1, "disagree": 0}, "mean_difference": -0.0955, "mean_absolute_difference_as_percent_of_the_mean_size": 19.9, "mean_absolute_difference_in_changes_between_members_as_percent_of_their_mean_size": 16.8}, "LDA against r²SCAN+rVV10": {"on_each_member's_sign": {"agree": 2, "disagree": 0}, "on_each_pair's_order": {"agree": 1, "disagree": 0}, "mean_difference": -0.183, "mean_absolute_difference_as_percent_of_the_mean_size": 38.1, "mean_absolute_difference_in_changes_between_members_as_percent_of_their_mean_size": 18.3}, "one-shot HSE06 against r²SCAN+rVV10": {"on_each_member's_sign": {"agree": 2, "disagree": 0}, "on_each_pair's_order": {"agree": 1, "disagree": 0}, "mean_difference": -0.066, "mean_absolute_difference_as_percent_of_the_mean_size": 35.8, "mean_absolute_difference_in_changes_between_members_as_percent_of_their_mean_size": 35.8}}}, {"quantity": "the film's energy over the compound's usual crystal, against free HCl at 0 K, in meV per cation", "methods_and_checks": ["Single points, in VASP unless another code is named, on r²SCAN+rVV10 structures that the learned potential PET-MAD searched, at 0 K with static nuclei. One-shot HSE06 is HSE06's energy and levels on r²SCAN+rVV10's orbitals, without self-consistency. It hasn't been checked against measurements. A search with twice the effort, from another seed, found a lower form, by over 0.02 J/m², in 3 of 34 films with an ending or moved ions that keep their phase. The largest gain was 0.09 J/m², or 8% of their mean surface energy. The records give the forms so found, but a film with no such start may have missed as much."], "members": [{"member": "1 × (HCl taken up) on each face", "r²SCAN+rVV10": 187.9, "r²SCAN": 141.5, "PBEsol": 135.8, "LDA": 159.9, "one-shot HSE06": 117.4}, {"member": "3 × (HCl taken up) on each face", "r²SCAN+rVV10": -96.6, "r²SCAN": -87.9, "PBEsol": -100.8, "LDA": -176.8, "one-shot HSE06": -65.1}], "agreement": {"margin": 3.0, "all methods": {"on_each_member's_sign": {"agree": 2, "disagree": 0}, "on_each_pair's_order": {"agree": 1, "disagree": 0}}, "r²SCAN against r²SCAN+rVV10": {"on_each_member's_sign": {"agree": 2, "disagree": 0}, "on_each_pair's_order": {"agree": 1, "disagree": 0}, "mean_difference": -18.9, "mean_absolute_difference_as_percent_of_the_mean_size": 19.4, "mean_absolute_difference_in_changes_between_members_as_percent_of_their_mean_size": 19.4}, "PBEsol against r²SCAN+rVV10": {"on_each_member's_sign": {"agree": 2, "disagree": 0}, "on_each_pair's_order": {"agree": 1, "disagree": 0}, "mean_difference": -28.1, "mean_absolute_difference_as_percent_of_the_mean_size": 19.8, "mean_absolute_difference_in_changes_between_members_as_percent_of_their_mean_size": 16.8}, "LDA against r²SCAN+rVV10": {"on_each_member's_sign": {"agree": 2, "disagree": 0}, "on_each_pair's_order": {"agree": 1, "disagree": 0}, "mean_difference": -54.1, "mean_absolute_difference_as_percent_of_the_mean_size": 38.0, "mean_absolute_difference_in_changes_between_members_as_percent_of_their_mean_size": 18.3}, "one-shot HSE06 against r²SCAN+rVV10": {"on_each_member's_sign": {"agree": 2, "disagree": 0}, "on_each_pair's_order": {"agree": 1, "disagree": 0}, "mean_difference": -19.5, "mean_absolute_difference_as_percent_of_the_mean_size": 35.9, "mean_absolute_difference_in_changes_between_members_as_percent_of_their_mean_size": 35.9}}}, {"quantity": "the energy of the change from the bare film, against free HCl at 0 K, in eV for each (HCl taken up)", "methods_and_checks": ["Single points, in VASP unless another code is named, on r²SCAN+rVV10 structures that the learned potential PET-MAD searched, at 0 K with static nuclei. One-shot HSE06 is HSE06's energy and levels on r²SCAN+rVV10's orbitals, without self-consistency. It hasn't been checked against measurements. A search with twice the effort, from another seed, found a lower form, by over 0.02 J/m², in 3 of 34 films with an ending or moved ions that keep their phase. The largest gain was 0.09 J/m², or 8% of their mean surface energy. The records give the forms so found, but a film with no such start may have missed as much."], "members": [{"member": "1 × (HCl taken up) on each face", "r²SCAN+rVV10": -2.762, "r²SCAN": -2.63, "PBEsol": -2.442, "LDA": -2.72, "one-shot HSE06": -2.579}, {"member": "3 × (HCl taken up) on each face", "r²SCAN+rVV10": -1.679, "r²SCAN": -1.489, "PBEsol": -1.445, "LDA": -1.805, "one-shot HSE06": -1.347}], "agreement": {"margin": 0.03, "all methods": {"on_each_member's_sign": {"agree": 2, "disagree": 0}, "on_each_pair's_order": {"agree": 1, "disagree": 0}}, "r²SCAN against r²SCAN+rVV10": {"on_each_member's_sign": {"agree": 2, "disagree": 0}, "on_each_pair's_order": {"agree": 1, "disagree": 0}, "mean_difference": 0.161, "mean_absolute_difference_as_percent_of_the_mean_size": 7.3, "mean_absolute_difference_in_changes_between_members_as_percent_of_their_mean_size": 5.4}, "PBEsol against r²SCAN+rVV10": {"on_each_member's_sign": {"agree": 2, "disagree": 0}, "on_each_pair's_order": {"agree": 1, "disagree": 0}, "mean_difference": 0.277, "mean_absolute_difference_as_percent_of_the_mean_size": 12.5, "mean_absolute_difference_in_changes_between_members_as_percent_of_their_mean_size": 7.9}, "LDA against r²SCAN+rVV10": {"on_each_member's_sign": {"agree": 2, "disagree": 0}, "on_each_pair's_order": {"agree": 1, "disagree": 0}, "mean_difference": -0.042, "mean_absolute_difference_as_percent_of_the_mean_size": 3.8, "mean_absolute_difference_in_changes_between_members_as_percent_of_their_mean_size": 15.5}, "one-shot HSE06 against r²SCAN+rVV10": {"on_each_member's_sign": {"agree": 2, "disagree": 0}, "on_each_pair's_order": {"agree": 1, "disagree": 0}, "mean_difference": 0.257, "mean_absolute_difference_as_percent_of_the_mean_size": 11.6, "mean_absolute_difference_in_changes_between_members_as_percent_of_their_mean_size": 13.8}}}, {"quantity": "the mean surface energy of its two faces, against free NH3 at 0 K, in J/m²", "methods_and_checks": ["Single points, in VASP unless another code is named, on r²SCAN+rVV10 structures that the learned potential PET-MAD searched, at 0 K with static nuclei. One-shot HSE06 is HSE06's energy and levels on r²SCAN+rVV10's orbitals, without self-consistency. r²SCAN+rVV10's adsorption energies of water, with no vibrations, against 10 heats measured on oxides' powders: 39% off on average (our mark is 25%), and 10 are too large in size; the changes between them are 59% off (mark 50%), and 26 of 33 go the right way. This missed our marks. r²SCAN+rVV10's adsorption energies of water and ammonia, with no vibrations, against 6 from thermal desorption off single faces of TiO2 and MgO: 24% off on average (our mark is 25%), and 5 are too large in size; the changes between them are 40% off (mark 50%), and 6 of 6 go the right way. This met our marks. r²SCAN+rVV10's surface energies with water, against 7 measured on powders: 62% off on average (our mark is 25%), and 0 are too large in size; the changes between them are 92% off (mark 50%), and 13 of 17 go the right way. This missed our marks. A search with twice the effort, from another seed, found a lower form, by over 0.02 J/m², in 3 of 34 films with an ending or moved ions that keep their phase. The largest gain was 0.09 J/m², or 8% of their mean surface energy. The records give the forms so found, but a film with no such start may have missed as much."], "members": [{"member": "1 × (NH3 taken up) on each face", "r²SCAN+rVV10": 1.098, "r²SCAN": 0.939, "PBEsol": 0.864, "LDA": 0.931, "one-shot HSE06": 0.844}, {"member": "3 × (NH3 taken up) on each face", "r²SCAN+rVV10": 0.324, "r²SCAN": 0.322, "PBEsol": 0.248, "LDA": -0.007, "one-shot HSE06": 0.408}], "agreement": {"margin": 0.02, "all methods": {"on_each_member's_sign": {"agree": 1, "disagree": 0, "too_close_to_tell": 1}, "on_each_pair's_order": {"agree": 1, "disagree": 0}}, "r²SCAN against r²SCAN+rVV10": {"on_each_member's_sign": {"agree": 2, "disagree": 0}, "on_each_pair's_order": {"agree": 1, "disagree": 0}, "mean_difference": -0.0805, "mean_absolute_difference_as_percent_of_the_mean_size": 11.3, "mean_absolute_difference_in_changes_between_members_as_percent_of_their_mean_size": 20.3}, "PBEsol against r²SCAN+rVV10": {"on_each_member's_sign": {"agree": 2, "disagree": 0}, "on_each_pair's_order": {"agree": 1, "disagree": 0}, "mean_difference": -0.155, "mean_absolute_difference_as_percent_of_the_mean_size": 21.8, "mean_absolute_difference_in_changes_between_members_as_percent_of_their_mean_size": 20.4}, "LDA against r²SCAN+rVV10": {"on_each_member's_sign": {"agree": 1, "disagree": 0, "too_close_to_tell": 1}, "on_each_pair's_order": {"agree": 1, "disagree": 0}, "mean_difference": -0.249, "mean_absolute_difference_as_percent_of_the_mean_size": 35.0, "mean_absolute_difference_in_changes_between_members_as_percent_of_their_mean_size": 21.2}, "one-shot HSE06 against r²SCAN+rVV10": {"on_each_member's_sign": {"agree": 2, "disagree": 0}, "on_each_pair's_order": {"agree": 1, "disagree": 0}, "mean_difference": -0.085, "mean_absolute_difference_as_percent_of_the_mean_size": 23.8, "mean_absolute_difference_in_changes_between_members_as_percent_of_their_mean_size": 43.7}}}, {"quantity": "the film's energy over the compound's usual crystal, against free NH3 at 0 K, in meV per cation", "methods_and_checks": ["Single points, in VASP unless another code is named, on r²SCAN+rVV10 structures that the learned potential PET-MAD searched, at 0 K with static nuclei. One-shot HSE06 is HSE06's energy and levels on r²SCAN+rVV10's orbitals, without self-consistency. r²SCAN+rVV10's adsorption energies of water, with no vibrations, against 10 heats measured on oxides' powders: 39% off on average (our mark is 25%), and 10 are too large in size; the changes between them are 59% off (mark 50%), and 26 of 33 go the right way. This missed our marks. r²SCAN+rVV10's adsorption energies of water and ammonia, with no vibrations, against 6 from thermal desorption off single faces of TiO2 and MgO: 24% off on average (our mark is 25%), and 5 are too large in size; the changes between them are 40% off (mark 50%), and 6 of 6 go the right way. This met our marks. r²SCAN+rVV10's surface energies with water, against 7 measured on powders: 62% off on average (our mark is 25%), and 0 are too large in size; the changes between them are 92% off (mark 50%), and 13 of 17 go the right way. This missed our marks. A search with twice the effort, from another seed, found a lower form, by over 0.02 J/m², in 3 of 34 films with an ending or moved ions that keep their phase. The largest gain was 0.09 J/m², or 8% of their mean surface energy. The records give the forms so found, but a film with no such start may have missed as much."], "members": [{"member": "1 × (NH3 taken up) on each face", "r²SCAN+rVV10": 324.9, "r²SCAN": 278.0, "PBEsol": 255.8, "LDA": 275.6, "one-shot HSE06": 249.6}, {"member": "3 × (NH3 taken up) on each face", "r²SCAN+rVV10": 95.9, "r²SCAN": 95.4, "PBEsol": 73.4, "LDA": -2.2, "one-shot HSE06": 120.7}], "agreement": {"margin": 3.0, "all methods": {"on_each_member's_sign": {"agree": 1, "disagree": 0, "too_close_to_tell": 1}, "on_each_pair's_order": {"agree": 1, "disagree": 0}}, "r²SCAN against r²SCAN+rVV10": {"on_each_member's_sign": {"agree": 2, "disagree": 0}, "on_each_pair's_order": {"agree": 1, "disagree": 0}, "mean_difference": -23.7, "mean_absolute_difference_as_percent_of_the_mean_size": 11.3, "mean_absolute_difference_in_changes_between_members_as_percent_of_their_mean_size": 20.3}, "PBEsol against r²SCAN+rVV10": {"on_each_member's_sign": {"agree": 2, "disagree": 0}, "on_each_pair's_order": {"agree": 1, "disagree": 0}, "mean_difference": -45.8, "mean_absolute_difference_as_percent_of_the_mean_size": 21.8, "mean_absolute_difference_in_changes_between_members_as_percent_of_their_mean_size": 20.3}, "LDA against r²SCAN+rVV10": {"on_each_member's_sign": {"agree": 1, "disagree": 0, "too_close_to_tell": 1}, "on_each_pair's_order": {"agree": 1, "disagree": 0}, "mean_difference": -73.7, "mean_absolute_difference_as_percent_of_the_mean_size": 35.0, "mean_absolute_difference_in_changes_between_members_as_percent_of_their_mean_size": 21.3}, "one-shot HSE06 against r²SCAN+rVV10": {"on_each_member's_sign": {"agree": 2, "disagree": 0}, "on_each_pair's_order": {"agree": 1, "disagree": 0}, "mean_difference": -25.2, "mean_absolute_difference_as_percent_of_the_mean_size": 23.8, "mean_absolute_difference_in_changes_between_members_as_percent_of_their_mean_size": 43.7}}}, {"quantity": "the energy of the change from the bare film, against free NH3 at 0 K, in eV for each (NH3 taken up)", "methods_and_checks": ["Single points, in VASP unless another code is named, on r²SCAN+rVV10 structures that the learned potential PET-MAD searched, at 0 K with static nuclei. One-shot HSE06 is HSE06's energy and levels on r²SCAN+rVV10's orbitals, without self-consistency. r²SCAN+rVV10's adsorption energies of water, with no vibrations, against 10 heats measured on oxides' powders: 39% off on average (our mark is 25%), and 10 are too large in size; the changes between them are 59% off (mark 50%), and 26 of 33 go the right way. This missed our marks. r²SCAN+rVV10's adsorption energies of water and ammonia, with no vibrations, against 6 from thermal desorption off single faces of TiO2 and MgO: 24% off on average (our mark is 25%), and 5 are too large in size; the changes between them are 40% off (mark 50%), and 6 of 6 go the right way. This met our marks. r²SCAN+rVV10's surface energies with water, against 7 measured on powders: 62% off on average (our mark is 25%), and 0 are too large in size; the changes between them are 92% off (mark 50%), and 13 of 17 go the right way. This missed our marks. A search with twice the effort, from another seed, found a lower form, by over 0.02 J/m², in 3 of 34 films with an ending or moved ions that keep their phase. The largest gain was 0.09 J/m², or 8% of their mean surface energy. The records give the forms so found, but a film with no such start may have missed as much."], "members": [{"member": "1 × (NH3 taken up) on each face", "r²SCAN+rVV10": -1.666, "r²SCAN": -1.538, "PBEsol": -1.482, "LDA": -1.794, "one-shot HSE06": -1.521}, {"member": "3 × (NH3 taken up) on each face", "r²SCAN+rVV10": -1.166, "r²SCAN": -1.0, "PBEsol": -0.98, "LDA": -1.339, "one-shot HSE06": -0.851}], "agreement": {"margin": 0.03, "all methods": {"on_each_member's_sign": {"agree": 2, "disagree": 0}, "on_each_pair's_order": {"agree": 1, "disagree": 0}}, "r²SCAN against r²SCAN+rVV10": {"on_each_member's_sign": {"agree": 2, "disagree": 0}, "on_each_pair's_order": {"agree": 1, "disagree": 0}, "mean_difference": 0.147, "mean_absolute_difference_as_percent_of_the_mean_size": 10.4, "mean_absolute_difference_in_changes_between_members_as_percent_of_their_mean_size": 7.6}, "PBEsol against r²SCAN+rVV10": {"on_each_member's_sign": {"agree": 2, "disagree": 0}, "on_each_pair's_order": {"agree": 1, "disagree": 0}, "mean_difference": 0.185, "mean_absolute_difference_as_percent_of_the_mean_size": 13.1, "mean_absolute_difference_in_changes_between_members_as_percent_of_their_mean_size": 0.4}, "LDA against r²SCAN+rVV10": {"on_each_member's_sign": {"agree": 2, "disagree": 0}, "on_each_pair's_order": {"agree": 1, "disagree": 0}, "mean_difference": -0.151, "mean_absolute_difference_as_percent_of_the_mean_size": 10.6, "mean_absolute_difference_in_changes_between_members_as_percent_of_their_mean_size": 9.0}, "one-shot HSE06 against r²SCAN+rVV10": {"on_each_member's_sign": {"agree": 2, "disagree": 0}, "on_each_pair's_order": {"agree": 1, "disagree": 0}, "mean_difference": 0.23, "mean_absolute_difference_as_percent_of_the_mean_size": 16.2, "mean_absolute_difference_in_changes_between_members_as_percent_of_their_mean_size": 34.0}}}, {"quantity": "the mean surface energy of its two faces, against free HF and H2O at 0 K, in J/m²", "methods_and_checks": ["Single points, in VASP unless another code is named, on r²SCAN+rVV10 structures that the learned potential PET-MAD searched, at 0 K with static nuclei. One-shot HSE06 is HSE06's energy and levels on r²SCAN+rVV10's orbitals, without self-consistency. It hasn't been checked against measurements. A search with twice the effort, from another seed, found a lower form, by over 0.02 J/m², in 3 of 34 films with an ending or moved ions that keep their phase. The largest gain was 0.09 J/m², or 8% of their mean surface energy. The records give the forms so found, but a film with no such start may have missed as much."], "members": [{"member": "1 × (O replaced by 2 F) on each face", "r²SCAN+rVV10": 0.414, "r²SCAN": 0.212, "PBEsol": 0.219, "LDA": 0.331, "one-shot HSE06": 0.146}, {"member": "2 × (O replaced by 2 F) on each face", "r²SCAN+rVV10": -0.377, "r²SCAN": -0.557, "PBEsol": -0.455, "LDA": -0.43, "one-shot HSE06": -0.539}, {"member": "3 × (O replaced by 2 F) on each face", "note": "It lies on another cut of the crystal than the one that breaks the fewest bonds, on which it ended higher or left its phase. Its cut leaves part of a rumpled layer on each face, so each of its layers here joins parts of two. Like films may lie on either cut, and a difference between them can be mainly due to that. The bare film that its change counts from lies on another cut of the crystal, so that change includes rearranging the film from one cut to the other. Its cut leaves two unlike faces.", "r²SCAN+rVV10": -1.092, "r²SCAN": -1.241, "PBEsol": -1.031, "LDA": -1.129, "one-shot HSE06": -1.111}], "agreement": {"margin": 0.02, "all methods": {"on_each_member's_sign": {"agree": 3, "disagree": 0}, "on_each_pair's_order": {"agree": 3, "disagree": 0}}, "r²SCAN against r²SCAN+rVV10": {"on_each_member's_sign": {"agree": 3, "disagree": 0}, "on_each_pair's_order": {"agree": 3, "disagree": 0}, "mean_difference": -0.177, "mean_absolute_difference_as_percent_of_the_mean_size": 28.2, "mean_absolute_difference_in_changes_between_members_as_percent_of_their_mean_size": 3.5}, "PBEsol against r²SCAN+rVV10": {"on_each_member's_sign": {"agree": 3, "disagree": 0}, "on_each_pair's_order": {"agree": 3, "disagree": 0}, "mean_difference": -0.0707, "mean_absolute_difference_as_percent_of_the_mean_size": 17.7, "mean_absolute_difference_in_changes_between_members_as_percent_of_their_mean_size": 17.0}, "LDA against r²SCAN+rVV10": {"on_each_member's_sign": {"agree": 3, "disagree": 0}, "on_each_pair's_order": {"agree": 3, "disagree": 0}, "mean_difference": -0.0577, "mean_absolute_difference_as_percent_of_the_mean_size": 9.2, "mean_absolute_difference_in_changes_between_members_as_percent_of_their_mean_size": 3.1}, "one-shot HSE06 against r²SCAN+rVV10": {"on_each_member's_sign": {"agree": 3, "disagree": 0}, "on_each_pair's_order": {"agree": 3, "disagree": 0}, "mean_difference": -0.15, "mean_absolute_difference_as_percent_of_the_mean_size": 23.8, "mean_absolute_difference_in_changes_between_members_as_percent_of_their_mean_size": 16.5}}}, {"quantity": "the film's energy over the compound's usual crystal, against free HF and H2O at 0 K, in meV per cation", "methods_and_checks": ["Single points, in VASP unless another code is named, on r²SCAN+rVV10 structures that the learned potential PET-MAD searched, at 0 K with static nuclei. One-shot HSE06 is HSE06's energy and levels on r²SCAN+rVV10's orbitals, without self-consistency. It hasn't been checked against measurements. A search with twice the effort, from another seed, found a lower form, by over 0.02 J/m², in 3 of 34 films with an ending or moved ions that keep their phase. The largest gain was 0.09 J/m², or 8% of their mean surface energy. The records give the forms so found, but a film with no such start may have missed as much."], "members": [{"member": "1 × (O replaced by 2 F) on each face", "r²SCAN+rVV10": 122.5, "r²SCAN": 62.9, "PBEsol": 64.9, "LDA": 97.9, "one-shot HSE06": 43.1}, {"member": "2 × (O replaced by 2 F) on each face", "r²SCAN+rVV10": -111.6, "r²SCAN": -164.9, "PBEsol": -134.6, "LDA": -127.4, "one-shot HSE06": -159.6}, {"member": "3 × (O replaced by 2 F) on each face", "note": "It lies on another cut of the crystal than the one that breaks the fewest bonds, on which it ended higher or left its phase. Its cut leaves part of a rumpled layer on each face, so each of its layers here joins parts of two. Like films may lie on either cut, and a difference between them can be mainly due to that. The bare film that its change counts from lies on another cut of the crystal, so that change includes rearranging the film from one cut to the other. Its cut leaves two unlike faces.", "r²SCAN+rVV10": -323.1, "r²SCAN": -367.4, "PBEsol": -305.2, "LDA": -334.2, "one-shot HSE06": -328.9}], "agreement": {"margin": 3.0, "all methods": {"on_each_member's_sign": {"agree": 3, "disagree": 0}, "on_each_pair's_order": {"agree": 3, "disagree": 0}}, "r²SCAN against r²SCAN+rVV10": {"on_each_member's_sign": {"agree": 3, "disagree": 0}, "on_each_pair's_order": {"agree": 3, "disagree": 0}, "mean_difference": -52.4, "mean_absolute_difference_as_percent_of_the_mean_size": 28.2, "mean_absolute_difference_in_changes_between_members_as_percent_of_their_mean_size": 3.4}, "PBEsol against r²SCAN+rVV10": {"on_each_member's_sign": {"agree": 3, "disagree": 0}, "on_each_pair's_order": {"agree": 3, "disagree": 0}, "mean_difference": -20.9, "mean_absolute_difference_as_percent_of_the_mean_size": 17.7, "mean_absolute_difference_in_changes_between_members_as_percent_of_their_mean_size": 16.9}, "LDA against r²SCAN+rVV10": {"on_each_member's_sign": {"agree": 3, "disagree": 0}, "on_each_pair's_order": {"agree": 3, "disagree": 0}, "mean_difference": -17.2, "mean_absolute_difference_as_percent_of_the_mean_size": 9.2, "mean_absolute_difference_in_changes_between_members_as_percent_of_their_mean_size": 3.0}, "one-shot HSE06 against r²SCAN+rVV10": {"on_each_member's_sign": {"agree": 3, "disagree": 0}, "on_each_pair's_order": {"agree": 3, "disagree": 0}, "mean_difference": -44.4, "mean_absolute_difference_as_percent_of_the_mean_size": 23.9, "mean_absolute_difference_in_changes_between_members_as_percent_of_their_mean_size": 16.5}}}, {"quantity": "the energy of the change from the bare film, against free HF and H2O at 0 K, in eV for each (O replaced by 2 F)", "methods_and_checks": ["Single points, in VASP unless another code is named, on r²SCAN+rVV10 structures that the learned potential PET-MAD searched, at 0 K with static nuclei. One-shot HSE06 is HSE06's energy and levels on r²SCAN+rVV10's orbitals, without self-consistency. It hasn't been checked against measurements. A search with twice the effort, from another seed, found a lower form, by over 0.02 J/m², in 3 of 34 films with an ending or moved ions that keep their phase. The largest gain was 0.09 J/m², or 8% of their mean surface energy. The records give the forms so found, but a film with no such start may have missed as much."], "members": [{"member": "1 × (O replaced by 2 F) on each face", "r²SCAN+rVV10": -3.285, "r²SCAN": -3.259, "PBEsol": -3.009, "LDA": -3.216, "one-shot HSE06": -3.173}, {"member": "2 × (O replaced by 2 F) on each face", "r²SCAN+rVV10": -2.579, "r²SCAN": -2.541, "PBEsol": -2.302, "LDA": -2.509, "one-shot HSE06": -2.398}, {"member": "3 × (O replaced by 2 F) on each face", "note": "It lies on another cut of the crystal than the one that breaks the fewest bonds, on which it ended higher or left its phase. Its cut leaves part of a rumpled layer on each face, so each of its layers here joins parts of two. Like films may lie on either cut, and a difference between them can be mainly due to that. The bare film that its change counts from lies on another cut of the crystal, so that change includes rearranging the film from one cut to the other. Its cut leaves two unlike faces.", "r²SCAN+rVV10": -2.283, "r²SCAN": -2.234, "PBEsol": -1.99, "LDA": -2.224, "one-shot HSE06": -2.05}], "agreement": {"margin": 0.03, "all methods": {"on_each_member's_sign": {"agree": 3, "disagree": 0}, "on_each_pair's_order": {"agree": 3, "disagree": 0}}, "r²SCAN against r²SCAN+rVV10": {"on_each_member's_sign": {"agree": 3, "disagree": 0}, "on_each_pair's_order": {"agree": 3, "disagree": 0}, "mean_difference": 0.0377, "mean_absolute_difference_as_percent_of_the_mean_size": 1.4, "mean_absolute_difference_in_changes_between_members_as_percent_of_their_mean_size": 2.3}, "PBEsol against r²SCAN+rVV10": {"on_each_member's_sign": {"agree": 3, "disagree": 0}, "on_each_pair's_order": {"agree": 3, "disagree": 0}, "mean_difference": 0.282, "mean_absolute_difference_as_percent_of_the_mean_size": 10.4, "mean_absolute_difference_in_changes_between_members_as_percent_of_their_mean_size": 1.7}, "LDA against r²SCAN+rVV10": {"on_each_member's_sign": {"agree": 3, "disagree": 0}, "on_each_pair's_order": {"agree": 3, "disagree": 0}, "mean_difference": 0.066, "mean_absolute_difference_as_percent_of_the_mean_size": 2.4, "mean_absolute_difference_in_changes_between_members_as_percent_of_their_mean_size": 1.1}, "one-shot HSE06 against r²SCAN+rVV10": {"on_each_member's_sign": {"agree": 3, "disagree": 0}, "on_each_pair's_order": {"agree": 3, "disagree": 0}, "mean_difference": 0.175, "mean_absolute_difference_as_percent_of_the_mean_size": 6.5, "mean_absolute_difference_in_changes_between_members_as_percent_of_their_mean_size": 12.1}}}, {"quantity": "the mean surface energy of its two faces, against free NH3 and H2O at 0 K, in J/m²", "methods_and_checks": ["Single points, in VASP unless another code is named, on r²SCAN+rVV10 structures that the learned potential PET-MAD searched, at 0 K with static nuclei. One-shot HSE06 is HSE06's energy and levels on r²SCAN+rVV10's orbitals, without self-consistency. It hasn't been checked against measurements. A search with twice the effort, from another seed, found a lower form, by over 0.02 J/m², in 3 of 34 films with an ending or moved ions that keep their phase. The largest gain was 0.09 J/m², or 8% of their mean surface energy. The records give the forms so found, but a film with no such start may have missed as much."], "members": [{"member": "1 × (O replaced by NH) on each face", "r²SCAN+rVV10": 2.243, "r²SCAN": 2.045, "PBEsol": 1.916, "LDA": 2.126, "one-shot HSE06": 1.914, "HSE06": 1.916}, {"member": "3 × (O replaced by NH) on each face", "r²SCAN+rVV10": 3.046, "r²SCAN": 2.874, "PBEsol": 2.633, "LDA": 2.831, "one-shot HSE06": 2.667, "HSE06": 2.67}, {"member": "1 × (3 O replaced by 2 N) on each face", "r²SCAN+rVV10": 3.856, "r²SCAN": 3.6, "PBEsol": 3.291, "LDA": 3.674, "one-shot HSE06": 3.319, "HSE06": 3.321}], "agreement": {"margin": 0.02, "all methods": {"on_each_member's_sign": {"agree": 3, "disagree": 0}, "on_each_pair's_order": {"agree": 3, "disagree": 0}}, "r²SCAN against r²SCAN+rVV10": {"on_each_member's_sign": {"agree": 3, "disagree": 0}, "on_each_pair's_order": {"agree": 3, "disagree": 0}, "mean_difference": -0.209, "mean_absolute_difference_as_percent_of_the_mean_size": 6.8, "mean_absolute_difference_in_changes_between_members_as_percent_of_their_mean_size": 5.2}, "PBEsol against r²SCAN+rVV10": {"on_each_member's_sign": {"agree": 3, "disagree": 0}, "on_each_pair's_order": {"agree": 3, "disagree": 0}, "mean_difference": -0.435, "mean_absolute_difference_as_percent_of_the_mean_size": 14.3, "mean_absolute_difference_in_changes_between_members_as_percent_of_their_mean_size": 14.8}, "LDA against r²SCAN+rVV10": {"on_each_member's_sign": {"agree": 3, "disagree": 0}, "on_each_pair's_order": {"agree": 3, "disagree": 0}, "mean_difference": -0.171, "mean_absolute_difference_as_percent_of_the_mean_size": 5.6, "mean_absolute_difference_in_changes_between_members_as_percent_of_their_mean_size": 6.1}, "one-shot HSE06 against r²SCAN+rVV10": {"on_each_member's_sign": {"agree": 3, "disagree": 0}, "on_each_pair's_order": {"agree": 3, "disagree": 0}, "mean_difference": -0.415, "mean_absolute_difference_as_percent_of_the_mean_size": 13.6, "mean_absolute_difference_in_changes_between_members_as_percent_of_their_mean_size": 12.9}, "HSE06 against r²SCAN+rVV10": {"on_each_member's_sign": {"agree": 3, "disagree": 0}, "on_each_pair's_order": {"agree": 3, "disagree": 0}, "mean_difference": -0.413, "mean_absolute_difference_as_percent_of_the_mean_size": 13.5, "mean_absolute_difference_in_changes_between_members_as_percent_of_their_mean_size": 12.9}}}, {"quantity": "the film's energy over the compound's usual crystal, against free NH3 and H2O at 0 K, in meV per cation", "methods_and_checks": ["Single points, in VASP unless another code is named, on r²SCAN+rVV10 structures that the learned potential PET-MAD searched, at 0 K with static nuclei. One-shot HSE06 is HSE06's energy and levels on r²SCAN+rVV10's orbitals, without self-consistency. It hasn't been checked against measurements. A search with twice the effort, from another seed, found a lower form, by over 0.02 J/m², in 3 of 34 films with an ending or moved ions that keep their phase. The largest gain was 0.09 J/m², or 8% of their mean surface energy. The records give the forms so found, but a film with no such start may have missed as much."], "members": [{"member": "1 × (O replaced by NH) on each face", "r²SCAN+rVV10": 663.9, "r²SCAN": 605.3, "PBEsol": 567.1, "LDA": 629.2, "one-shot HSE06": 566.6, "HSE06": 567.0}, {"member": "3 × (O replaced by NH) on each face", "r²SCAN+rVV10": 901.6, "r²SCAN": 850.6, "PBEsol": 779.3, "LDA": 837.7, "one-shot HSE06": 789.2, "HSE06": 790.1}, {"member": "1 × (3 O replaced by 2 N) on each face", "r²SCAN+rVV10": 1141.2, "r²SCAN": 1065.5, "PBEsol": 974.1, "LDA": 1087.2, "one-shot HSE06": 982.2, "HSE06": 982.9}], "agreement": {"margin": 3.0, "all methods": {"on_each_member's_sign": {"agree": 3, "disagree": 0}, "on_each_pair's_order": {"agree": 3, "disagree": 0}}, "r²SCAN against r²SCAN+rVV10": {"on_each_member's_sign": {"agree": 3, "disagree": 0}, "on_each_pair's_order": {"agree": 3, "disagree": 0}, "mean_difference": -61.8, "mean_absolute_difference_as_percent_of_the_mean_size": 6.8, "mean_absolute_difference_in_changes_between_members_as_percent_of_their_mean_size": 5.2}, "PBEsol against r²SCAN+rVV10": {"on_each_member's_sign": {"agree": 3, "disagree": 0}, "on_each_pair's_order": {"agree": 3, "disagree": 0}, "mean_difference": -129.0, "mean_absolute_difference_as_percent_of_the_mean_size": 14.3, "mean_absolute_difference_in_changes_between_members_as_percent_of_their_mean_size": 14.7}, "LDA against r²SCAN+rVV10": {"on_each_member's_sign": {"agree": 3, "disagree": 0}, "on_each_pair's_order": {"agree": 3, "disagree": 0}, "mean_difference": -50.9, "mean_absolute_difference_as_percent_of_the_mean_size": 5.6, "mean_absolute_difference_in_changes_between_members_as_percent_of_their_mean_size": 6.1}, "one-shot HSE06 against r²SCAN+rVV10": {"on_each_member's_sign": {"agree": 3, "disagree": 0}, "on_each_pair's_order": {"agree": 3, "disagree": 0}, "mean_difference": -123.0, "mean_absolute_difference_as_percent_of_the_mean_size": 13.6, "mean_absolute_difference_in_changes_between_members_as_percent_of_their_mean_size": 12.9}, "HSE06 against r²SCAN+rVV10": {"on_each_member's_sign": {"agree": 3, "disagree": 0}, "on_each_pair's_order": {"agree": 3, "disagree": 0}, "mean_difference": -122.0, "mean_absolute_difference_as_percent_of_the_mean_size": 13.5, "mean_absolute_difference_in_changes_between_members_as_percent_of_their_mean_size": 12.9}}}, {"quantity": "the energy of the change from the bare film, against free NH3 and H2O at 0 K, in eV for each (O replaced by NH)", "methods_and_checks": ["Single points, in VASP unless another code is named, on r²SCAN+rVV10 structures that the learned potential PET-MAD searched, at 0 K with static nuclei. One-shot HSE06 is HSE06's energy and levels on r²SCAN+rVV10's orbitals, without self-consistency. It hasn't been checked against measurements. A search with twice the effort, from another seed, found a lower form, by over 0.02 J/m², in 3 of 34 films with an ending or moved ions that keep their phase. The largest gain was 0.09 J/m², or 8% of their mean surface energy. The records give the forms so found, but a film with no such start may have missed as much."], "members": [{"member": "1 × (O replaced by NH) on each face", "r²SCAN+rVV10": 1.046, "r²SCAN": 1.08, "PBEsol": 1.009, "LDA": 1.034, "one-shot HSE06": 1.014, "HSE06": 1.018}, {"member": "3 × (O replaced by NH) on each face", "r²SCAN+rVV10": 0.982, "r²SCAN": 1.014, "PBEsol": 0.902, "LDA": 0.901, "one-shot HSE06": 0.932, "HSE06": 0.934}], "agreement": {"margin": 0.03, "all methods": {"on_each_member's_sign": {"agree": 2, "disagree": 0}, "on_each_pair's_order": {"agree": 1, "disagree": 0}}, "r²SCAN against r²SCAN+rVV10": {"on_each_member's_sign": {"agree": 2, "disagree": 0}, "on_each_pair's_order": {"agree": 1, "disagree": 0}, "mean_difference": 0.033, "mean_absolute_difference_as_percent_of_the_mean_size": 3.3, "mean_absolute_difference_in_changes_between_members_as_percent_of_their_mean_size": 3.1}, "PBEsol against r²SCAN+rVV10": {"on_each_member's_sign": {"agree": 2, "disagree": 0}, "on_each_pair's_order": {"agree": 1, "disagree": 0}, "mean_difference": -0.0585, "mean_absolute_difference_as_percent_of_the_mean_size": 5.8, "mean_absolute_difference_in_changes_between_members_as_percent_of_their_mean_size": 67.2}, "LDA against r²SCAN+rVV10": {"on_each_member's_sign": {"agree": 2, "disagree": 0}, "on_each_pair's_order": {"agree": 1, "disagree": 0}, "mean_difference": -0.0465, "mean_absolute_difference_as_percent_of_the_mean_size": 4.6, "mean_absolute_difference_in_changes_between_members_as_percent_of_their_mean_size": 107.8}, "one-shot HSE06 against r²SCAN+rVV10": {"on_each_member's_sign": {"agree": 2, "disagree": 0}, "on_each_pair's_order": {"agree": 1, "disagree": 0}, "mean_difference": -0.041, "mean_absolute_difference_as_percent_of_the_mean_size": 4.0, "mean_absolute_difference_in_changes_between_members_as_percent_of_their_mean_size": 28.1}, "HSE06 against r²SCAN+rVV10": {"on_each_member's_sign": {"agree": 2, "disagree": 0}, "on_each_pair's_order": {"agree": 1, "disagree": 0}, "mean_difference": -0.038, "mean_absolute_difference_as_percent_of_the_mean_size": 3.7, "mean_absolute_difference_in_changes_between_members_as_percent_of_their_mean_size": 31.2}}}, {"quantity": "the mean surface energy of its two faces, against free O2 at 0 K, in J/m²", "methods_and_checks": ["Single points, in VASP unless another code is named, on r²SCAN+rVV10 structures that the learned potential PET-MAD searched, at 0 K with static nuclei. One-shot HSE06 is HSE06's energy and levels on r²SCAN+rVV10's orbitals, without self-consistency. It hasn't been checked against measurements. A search with twice the effort, from another seed, found a lower form, by over 0.02 J/m², in 3 of 34 films with an ending or moved ions that keep their phase. The largest gain was 0.09 J/m², or 8% of their mean surface energy. The records give the forms so found, but a film with no such start may have missed as much."], "members": [{"member": "1 × (O added as a peroxide) on each face", "r²SCAN+rVV10": 1.806, "r²SCAN": 1.629, "PBEsol": 1.49, "LDA": 1.605, "one-shot HSE06": 1.589, "HSE06": 1.585}, {"member": "3 × (O added as a peroxide) on each face", "r²SCAN+rVV10": 2.291, "r²SCAN": 2.22, "PBEsol": 1.889, "LDA": 1.714, "one-shot HSE06": 2.334}], "agreement": {"margin": 0.02, "all methods": {"on_each_member's_sign": {"agree": 2, "disagree": 0}, "on_each_pair's_order": {"agree": 1, "disagree": 0}}, "r²SCAN against r²SCAN+rVV10": {"on_each_member's_sign": {"agree": 2, "disagree": 0}, "on_each_pair's_order": {"agree": 1, "disagree": 0}, "mean_difference": -0.124, "mean_absolute_difference_as_percent_of_the_mean_size": 6.1, "mean_absolute_difference_in_changes_between_members_as_percent_of_their_mean_size": 21.9}, "PBEsol against r²SCAN+rVV10": {"on_each_member's_sign": {"agree": 2, "disagree": 0}, "on_each_pair's_order": {"agree": 1, "disagree": 0}, "mean_difference": -0.359, "mean_absolute_difference_as_percent_of_the_mean_size": 17.5, "mean_absolute_difference_in_changes_between_members_as_percent_of_their_mean_size": 17.7}, "LDA against r²SCAN+rVV10": {"on_each_member's_sign": {"agree": 2, "disagree": 0}, "on_each_pair's_order": {"agree": 1, "disagree": 0}, "mean_difference": -0.389, "mean_absolute_difference_as_percent_of_the_mean_size": 19.0, "mean_absolute_difference_in_changes_between_members_as_percent_of_their_mean_size": 77.5}, "one-shot HSE06 against r²SCAN+rVV10": {"on_each_member's_sign": {"agree": 2, "disagree": 0}, "on_each_pair's_order": {"agree": 1, "disagree": 0}, "mean_difference": -0.087, "mean_absolute_difference_as_percent_of_the_mean_size": 6.3, "mean_absolute_difference_in_changes_between_members_as_percent_of_their_mean_size": 53.6}}}, {"quantity": "the film's energy over the compound's usual crystal, against free O2 at 0 K, in meV per cation", "methods_and_checks": ["Single points, in VASP unless another code is named, on r²SCAN+rVV10 structures that the learned potential PET-MAD searched, at 0 K with static nuclei. One-shot HSE06 is HSE06's energy and levels on r²SCAN+rVV10's orbitals, without self-consistency. It hasn't been checked against measurements. A search with twice the effort, from another seed, found a lower form, by over 0.02 J/m², in 3 of 34 films with an ending or moved ions that keep their phase. The largest gain was 0.09 J/m², or 8% of their mean surface energy. The records give the forms so found, but a film with no such start may have missed as much."], "members": [{"member": "1 × (O added as a peroxide) on each face", "r²SCAN+rVV10": 534.5, "r²SCAN": 482.2, "PBEsol": 440.9, "LDA": 474.9, "one-shot HSE06": 470.3, "HSE06": 469.0}, {"member": "3 × (O added as a peroxide) on each face", "r²SCAN+rVV10": 677.9, "r²SCAN": 657.0, "PBEsol": 558.9, "LDA": 507.1, "one-shot HSE06": 690.8}], "agreement": {"margin": 3.0, "all methods": {"on_each_member's_sign": {"agree": 2, "disagree": 0}, "on_each_pair's_order": {"agree": 1, "disagree": 0}}, "r²SCAN against r²SCAN+rVV10": {"on_each_member's_sign": {"agree": 2, "disagree": 0}, "on_each_pair's_order": {"agree": 1, "disagree": 0}, "mean_difference": -36.6, "mean_absolute_difference_as_percent_of_the_mean_size": 6.0, "mean_absolute_difference_in_changes_between_members_as_percent_of_their_mean_size": 21.9}, "PBEsol against r²SCAN+rVV10": {"on_each_member's_sign": {"agree": 2, "disagree": 0}, "on_each_pair's_order": {"agree": 1, "disagree": 0}, "mean_difference": -106.0, "mean_absolute_difference_as_percent_of_the_mean_size": 17.5, "mean_absolute_difference_in_changes_between_members_as_percent_of_their_mean_size": 17.7}, "LDA against r²SCAN+rVV10": {"on_each_member's_sign": {"agree": 2, "disagree": 0}, "on_each_pair's_order": {"agree": 1, "disagree": 0}, "mean_difference": -115.0, "mean_absolute_difference_as_percent_of_the_mean_size": 19.0, "mean_absolute_difference_in_changes_between_members_as_percent_of_their_mean_size": 77.5}, "one-shot HSE06 against r²SCAN+rVV10": {"on_each_member's_sign": {"agree": 2, "disagree": 0}, "on_each_pair's_order": {"agree": 1, "disagree": 0}, "mean_difference": -25.7, "mean_absolute_difference_as_percent_of_the_mean_size": 6.4, "mean_absolute_difference_in_changes_between_members_as_percent_of_their_mean_size": 53.8}}}, {"quantity": "the energy of the change from the bare film, against free O2 at 0 K, in eV for each (O added as a peroxide)", "methods_and_checks": ["Single points, in VASP unless another code is named, on r²SCAN+rVV10 structures that the learned potential PET-MAD searched, at 0 K with static nuclei. One-shot HSE06 is HSE06's energy and levels on r²SCAN+rVV10's orbitals, without self-consistency. It hasn't been checked against measurements. A search with twice the effort, from another seed, found a lower form, by over 0.02 J/m², in 3 of 34 films with an ending or moved ions that keep their phase. The largest gain was 0.09 J/m², or 8% of their mean surface energy. The records give the forms so found, but a film with no such start may have missed as much."], "members": [{"member": "1 × (O added as a peroxide) on each face", "r²SCAN+rVV10": 0.011, "r²SCAN": 0.095, "PBEsol": -0.001, "LDA": -0.2, "one-shot HSE06": 0.244, "HSE06": 0.234}, {"member": "3 × (O added as a peroxide) on each face", "r²SCAN+rVV10": 0.386, "r²SCAN": 0.498, "PBEsol": 0.314, "LDA": 0.019, "one-shot HSE06": 0.669}], "agreement": {"margin": 0.03, "all methods": {"on_each_member's_sign": {"agree": 0, "disagree": 1, "too_close_to_tell": 1}, "on_each_pair's_order": {"agree": 1, "disagree": 0}}, "r²SCAN against r²SCAN+rVV10": {"on_each_member's_sign": {"agree": 1, "disagree": 0, "too_close_to_tell": 1}, "on_each_pair's_order": {"agree": 1, "disagree": 0}, "mean_difference": 0.098, "mean_absolute_difference_as_percent_of_the_mean_size": 49.4, "mean_absolute_difference_in_changes_between_members_as_percent_of_their_mean_size": 7.5}, "PBEsol against r²SCAN+rVV10": {"on_each_member's_sign": {"agree": 1, "disagree": 0, "too_close_to_tell": 1}, "on_each_pair's_order": {"agree": 1, "disagree": 0}, "mean_difference": -0.042, "mean_absolute_difference_as_percent_of_the_mean_size": 21.2, "mean_absolute_difference_in_changes_between_members_as_percent_of_their_mean_size": 16.0}, "LDA against r²SCAN+rVV10": {"on_each_member's_sign": {"agree": 0, "disagree": 0, "too_close_to_tell": 2}, "on_each_pair's_order": {"agree": 1, "disagree": 0}, "mean_difference": -0.289, "mean_absolute_difference_as_percent_of_the_mean_size": 145.6, "mean_absolute_difference_in_changes_between_members_as_percent_of_their_mean_size": 41.6}, "one-shot HSE06 against r²SCAN+rVV10": {"on_each_member's_sign": {"agree": 1, "disagree": 0, "too_close_to_tell": 1}, "on_each_pair's_order": {"agree": 1, "disagree": 0}, "mean_difference": 0.258, "mean_absolute_difference_as_percent_of_the_mean_size": 130.0, "mean_absolute_difference_in_changes_between_members_as_percent_of_their_mean_size": 13.3}}}]}